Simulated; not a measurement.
{"formula": "Y3Zn2Al", "space_group": "P-3m1", "property": "Bader charges", "method": {"name": "r²SCAN, with Bader's analysis of the density", "program": "our DFT code", "known_error": "In our tests on over 100 crystals, our DFT code's and VASP's mean charges of an element differed by 0.01 e in the median, and by about 0.3 e at most, in perchlorates, where our DFT code's match a calculation with all the electrons."}, "notes": ["Sites are numbered by element in the order of the structure's list, and are given only where an element's atoms differ by 0.05 e or more.", "A Bader charge is not an oxidation state: in a salt it's usually smaller, and in an alloy it also counts how the atoms share the space.", "Our own script averages the atoms' charges, and gives any maximum of the density on a bond between two like atoms of a non-metal or metalloid to those atoms.", "Electrons between the atoms, as in an electride, count as an atom's unless the density has a maximum there."], "structure": {"cell": {"a": 5.068, "c": 12.407}, "sites": [["Y", "2c", 0, 0, 0.2472], ["Y", "2d", "1/3", "2/3", 0.0803], ["Y", "2d", "1/3", "2/3", 0.5831], ["Zn", "1a", 0, 0, 0], ["Zn", "1b", 0, 0, 0.5], ["Zn", "2d", "1/3", "2/3", 0.8324], ["Al", "2d", "1/3", "2/3", 0.3329]], "relaxed_in": "r²SCAN", "starting_structure": "a calculated one from the Alexandria database"}, "values": {"mean_charges_e": {"Y": 1.44, "Zn": -1.35, "Al": -1.63}, "charges_of_unlike_sites_e": {"Y1": 1.44, "Y2": 1.47, "Y3": 1.42, "Zn1": -1.57, "Zn2": -1.17, "Zn3": -1.33}, "mean_basin_volumes_Å3": {"Y": 17.7, "Zn": 26.9, "Al": 31.2}}, "ground_state": {"method": "r²SCAN", "program": "our DFT code", "energy_above_hull_meV_per_atom": 5, "magnetic_order": "none"}, "run_times": {"this_property": ["Our DFT code, r²SCAN single point with Bader charges (12 atoms, 400 k-points): 28 s on 4 vCPUs (AMD EPYC)."]}}